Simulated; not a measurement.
{"formula": "Hg3SbI3", "space_group": "Pm", "property": "effective masses", "method": {"name": "r²SCAN+rVV10 without spin–orbit coupling or phonons, as the bare bands' conductivity masses, averaged over each edge's carriers at 300 K", "program": "The DFT code and BoltzTraP2 26.3.1", "known_error": "In our tests against HSE06 with spin–orbit coupling, r²SCAN's mean masses were 8% off for the electrons of 12 semiconductors and 13% off for the holes of nine, which were mostly too light."}, "notes": ["A carrier's mass is the harmonic mean over directions.", "The distance to the next band is the least at one k-point, among the states within 0.1 eV of the edge.", "Spin–orbit coupling on its heavy atoms can change the masses markedly."], "caution": "The crystal's structure or ground state is in some doubt; see the notes after the results.", "structure": {"cell": {"a": 7.464, "b": 4.922, "c": 7.295, "beta": 102.15}, "sites": [["Hg", "1a", 0, 0, 0], ["Hg", "1a", 0.4516, 0, 0.8821], ["Hg", "1b", 0.6813, 0.5, 0.3278], ["Sb", "1a", 0.7242, 0, 0.1841], ["I", "1a", 0.1105, 0, 0.649], ["I", "1b", 0.2361, 0.5, 0.1675], ["I", "1b", 0.6461, 0.5, 0.709]], "relaxed_in": "r²SCAN+rVV10", "starting_structure": "a calculated one from the Alexandria database"}, "values": {"electron_mass_mₑ": 0.12, "electron_masses_by_direction_mₑ": {"along b": 0.049, "at 19° from [10−1]": 0.25, "at 17° from [101]": 0.6}, "electron_density_of_states_mass_mₑ": 0.19, "effective_density_of_conduction_states_at_300_K_per_cm3": 2.1e+18, "conduction_bottom_at": "Γ", "distance_to_the_next_conduction_band_eV": 0.73, "hole_mass_mₑ": 0.2, "hole_masses_by_direction_mₑ": {"along b": 0.073, "at 5° from c": 1.1, "at 5° from the normal to the bc plane": 4.7}, "hole_density_of_states_mass_mₑ": 0.6, "effective_density_of_valence_states_at_300_K_per_cm3": 1.2e+19, "valence_top_at": "Γ", "distance_to_the_next_valence_band_eV": 0.3}, "ground_state": {"method": "r²SCAN+rVV10", "program": "dft", "energy_above_hull_meV_per_atom": 39, "magnetic_order": "none"}, "notes_on_the_results": {"notes": ["The remaining notes are on the crystal's structure and ground state.", "The crystal's relaxation moved far from the starting structure.", "At its size, the gap in r²SCAN+rVV10 is typically 20 to 40% too narrow, by our tests, and can be under half the real one."]}, "run_times": {"this_property": ["r²SCAN+rVV10 single point with band energies, 6 runs (7 atoms, 100 k-points): from 13 s (bands at 177 k-points) to 24 s (bands at 320 k-points) on 16 vCPUs, summing to 1.9 min.", "BoltzTraP2, band interpolation and Boltzmann transport (7 atoms, 3 bands, 665 irreducible k-points): 23 s on 4 vCPUs (Intel Xeon).", "Together these used 32 vCPU-minutes."]}}